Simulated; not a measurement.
{"what": "The least recoil energy that knocks Si off a surface, as in sputtering and in the ion step of plasma atomic layer etching", "surface": "a rearranged form of amorphous Si₃N₄ with NH₂ and NH, then modified (added HF: 4 in the cell, or 3.4 per nm²)", "kick": "It's given to the Si atom, and not to the ligands that hang on it, along the outward normal.", "series": "Other records change the material, its ending, the modifier, its coverage, the kicked atoms or the angle.", "method": "Born–Oppenheimer molecular dynamics in plane-wave PAW DFT, with r²SCAN in VASP, a cutoff of 400 eV and no dipole correction. It has Γ alone, Gaussian smearing of 0.08 eV, whose free energy it follows, and the PAW files F, H, N and Si.", "search": "The kicked atoms are given one common velocity, and the rest start still, at 0 K. Velocity Verlet moves them on VASP's forces, with no thermostat and a time step that keeps each move under about 0.1 Å. As bonds stretch, the electrons are solved again from spin-polarised starts, and a lower state is taken. A trial near the threshold then goes back to about where that state became the lower. The energy that it still gains is added to the outward motion of the kicked atoms and their ligands. A trial ends once the leading atom has turned back, or has come clear, with whatever it carries, by 2.5 Å more than the covalent radii's sum and at least 4 Å, or by 0.8 Å less once it's over the whole slab and pulled by under 0.2 eV/Å. One that does neither in 1.6 ps or 700 steps, or that nears the slab's next image, counts as not leaving. One that is clear counts as leaving if it has energy to spare. That is its kinetic energy along the normal, less the binding that remains and the numerical drift of the total energy, of which a hot molecule, or one with atoms that weren't kicked, is charged only its rise's share. The binding comes from the slab and the fragment calculated apart, each neutral and as it stands. Kicks are tried until one that takes it off and one that doesn't lie within 6%. That assumes that a stronger kick never does less, which can fail where the atom runs into others or can take them with it. Where that seemed likely, a weaker kick was tried too.", "limits": "This is one site and one direction, and counts only the first flight. What leaves is taken to be neutral, and the electrons stay in their lowest state that was found. Their total spin is free to change, which a real flight may be too quick for, and would then cost more. There are no vibrations, which would spread the threshold, and no spin–orbit coupling, which would lower it for a heavy open-shell atom. It isn't the ion energy at which sputtering begins, since an ion passes on only part of its energy, and that has to be turned outwards.", "check_against_measurements": "Three thresholds in r²SCAN were checked against electron-beam damage. A threshold's largest part is the energy to free an atom, which was checked by 24 elements' cohesive energies, without zero-point or spin–orbit terms. In r²SCAN those are a mean of 0.36 eV (6%) off, and the differences between elements 0.51 eV (25%), of which 94% have the right sign. The three thresholds meet the marks that were set beforehand, and those differences miss theirs, of 20%. Neither check has a surface of this sort, so it's unchecked.", "slab": "F₄H₃₂N₄₆Si₃₁, over 116 Å². The slab was cut from a glass that learned NEP potentials quenched from the melt, and that r²SCAN+rVV10 relaxed to zero stress. Its lower part is held, and the cut bonds there are capped with H. The learned PET-MAD-S 1.6 annealed both the glass and the slab's top, and r²SCAN+rVV10 then chose among several forms. This is one patch of 1.2 nm² of one glass, whose sites differ from each other and from other patches'. Its top has tetrahedra that share an edge, which may be unusually reactive. All that, and any count in its name, describes the surface as it was first made. A further search with nothing added, on learned potentials and then in DFT, found a rearranged form, which is the start here. Its energy against the first, in eV a cell, is -0.89 in r²SCAN+rVV10, -1.07 in RPBE and -0.80 in rev-vdW-DF2. Back bonds broken: 3 Si–N. New ones: 2 Si–N. It has 2 more NH and 1 fewer NH₂. Pairs of tetrahedra that share an edge, which may be unusually reactive: 6, against 5 at first. A real surface needn't have this form. The modified layer is the lowest, in r²SCAN+rVV10 in our DFT code, of those that learned potentials proposed after 5,575 trial structures. A plasma leaves a layer that is less ordered, and often thicker. Its lattice is r²SCAN+rVV10's, from our DFT code. Its free atoms were relaxed in r²SCAN in VASP, to a largest force of 0.03 eV/Å.", "threshold_in_r²SCAN": {"eV": 18.5, "between_eV": [18.01, 19.0], "found": "as the middle of those two kicks, to within 2.7%", "the_Si_leaves_just_above_it_as": "SiF"}, "the_kicked_atoms": {"about": "In r²SCAN, before the kick. Bonds are judged by distance, up to 1.25 times the covalent radii's sum, but none is counted between a compound's cations, and only one for an H on a non-metal. Bader's charges scatter by about 0.1 e between like atoms.", "kicked_mass_Da": 28.1, "depth_of_the_Si_under_the_highest_atom_Å": 2.02, "bonds_to_the_rest_Å": {"Si–N": [1.69, 1.69, 1.71], "Si–F": [1.6]}, "in_the_way": "Going straight, a kicked Si would pass 1.29 Å from N 100. They're 1.69 Å apart at rest, and their covalent radii sum to 1.82. So it probably has to squeeze past, and the threshold may not be a measure of its bonds alone.", "Bader_charges_e": {"the_kicked_Si": 3.14, "mean_of_the_atoms_that_hold_it": {"F": -0.86, "N": -2.0}}, "the_slab's_gap_on_these_k_points_eV": 4.44}, "frozen_removal_energy": {"about": "The energy to take the kicked atoms far away with every atom frozen, theirs and the slab's, as single points on the r²SCAN structure. The slab and the free atoms are each neutral, and each the lowest that a few starting spins led to. The other methods start from r²SCAN's electronic states, and only rVV10 has long-range dispersion. Nothing relaxes, so it's more than a desorption energy.", "eV": {"r²SCAN": 18.75, "r²SCAN+rVV10": 18.91, "PBEsol": 18.97, "RPBE": 17.2, "HSE06": 19.16}, "the_methods": "agree that it costs energy", "spread_eV": 1.96, "spread_%_of_r²SCAN's": 10.4, "moments_in_r²SCAN_μB": {"free Si": 2, "the slab that is left": 4.0}}, "trials_in_r²SCAN": [{"kick_eV": 15.31, "outcome": "the Si turned back", "others_that_flew_clear_and_were_taken_out": ["NH₂, with 0.64 eV along the normal"], "after_fs": 137, "steps_calculated": 131, "highest_rise_of_its_centre_with_any_ligands_still_near_it_Å": 1.82, "gained_by_changes_of_spin_state_eV": 0.03, "drift_of_the_total_energy_%_of_the_kick": 1.9}, {"kick_eV": 18.01, "outcome": "the Si turned back", "others_that_flew_clear_and_were_taken_out": ["NH₂, with 0.64 eV along the normal"], "after_fs": 141, "steps_calculated": 128, "highest_rise_of_its_centre_with_any_ligands_still_near_it_Å": 2.65, "gained_by_changes_of_spin_state_eV": 0.06, "drift_of_the_total_energy_%_of_the_kick": 1.9}, {"kick_eV": 19.0, "outcome": "SiF leaves", "others_that_flew_clear_and_were_taken_out": ["NH₂, with 0.76 eV along the normal"], "after_fs": 152, "steps_calculated": 135, "highest_rise_of_its_centre_with_any_ligands_still_near_it_Å": 4.36, "kinetic_energy_along_the_normal_eV": 1.11, "binding_that_remains_eV": 0.05, "spare_eV": 0.96, "gained_by_changes_of_spin_state_eV": 0.01, "drift_of_the_total_energy_%_of_the_kick": 1.5}, {"kick_eV": 26.55, "outcome": "Si(NH₂)F leaves, and is so stretched that it may come apart", "after_fs": 76, "steps_calculated": 84, "highest_rise_of_its_centre_with_any_ligands_still_near_it_Å": 3.97, "kinetic_energy_along_the_normal_eV": 8.37, "binding_that_remains_eV": 0.13, "spare_eV": 8.12, "gained_by_changes_of_spin_state_eV": 0.09, "drift_of_the_total_energy_%_of_the_kick": 0.8}], "the_slowest_flight_that_left": {"about": "In r²SCAN, after the kick of 19.0 eV. The rise, the kinetic energy and the pull are along the normal, for the centre of mass of the kicked atoms with any ligands that hung on them, less any that have broken away. Their moment is that within the PAW spheres, which hold only part of it. Rows are left out where a bonded atom had swung too far from the leading one to be counted.", "columns": ["fs", "rise_Å", "kinetic_energy_eV", "the_cell's_potential_energy_eV", "pull_back_eV_per_Å", "moment_μB"], "rows": [[11.15, 0.53, 5.88, 7.59, 4.58, 0.18], [23.89, 1.03, 4.44, 11.37, 1.99, 0.48], [38.0, 1.52, 3.52, 13.63, 1.95, 0.45], [54.08, 2.01, 2.73, 12.94, 1.34, 0.45], [112.81, 3.52, 1.17, 13.33, 0.1, 0.3], [135.27, 4.01, 1.13, 14.22, 0.03, 0.33]], "hardest_pull_eV_per_Å": 6.12, "at_a_rise_of_Å": 0.34, "as_SiF_comes_clear": {"angle_from_the_normal_deg": 28, "kinetic_energy_of_its_sideways_motion_eV": 0.31, "kinetic_energy_of_its_rotation_and_vibration_eV": 0.33, "kinetic_energy_of_the_slab_eV": 2.74, "largest_move_of_an_atom_of_the_slab_Å": 1.49}}, "least_energy_of_a_particle_that_could_give_the_kick": {"about": "By the kinematics of one elastic head-on collision, from the r²SCAN threshold. They hold only for one direct hit from behind the atom, as by an electron that has crossed a thin foil, and aren't thresholds for a plasma's ions.", "an_ion_eV": {"He": 42.4, "Ne": 19.0, "Ar": 19.1, "Kr": 24.6, "Xe": 31.9}, "an_electron_keV": 198.0}, "tests_of_the_method": {"The frozen removal energy in r²SCAN on a shifted 2×2 mesh": {"eV": 18.75, "difference_eV": -0.01, "difference_%": 0.0}}, "structure": {"about": "In Å, with atoms counted from 0.", "cell": [[10.728, 0.0, 0.0], [0.593, 10.854, 0.0], [0.0, 0.0, 24.1]], "symbols": ["Si", "N", "Si", "N", "N", "N", "N", "Si", "N", "Si", "Si", "N", "N", "Si", "N", "Si", "N", "Si", "Si", "Si", "N", "N", "Si", "N", "N", "N", "H", "H", "H", "H", "H", "H", "H", "H", "H", "H", "H", "H", "H", "N", "Si", "Si", "N", "Si", "N", "Si", "N", "N", "Si", "N", "N", "N", "Si", "Si", "Si", "N", "N", "Si", "Si", "N", "N", "Si", "Si", "Si", "N", "Si", "N", "N", "N", "H", "N", "N", "N", "N", "H", "F", "H", "F", "H", "H", "H", "F", "H", "Si", "Si", "N", "N", "Si", "Si", "Si", "N", "Si", "N", "N", "H", "N", "N", "N", "H", "N", "N", "N", "H", "H", "H", "H", "H", "H", "H", "H", "H", "H", "F"], "positions": [[1.007, 4.578, 2.898], [3.734, 6.919, 3.282], [5.192, 1.868, 3.478], [8.811, 6.255, 3.483], [3.711, 2.662, 3.536], [5.474, 0.144, 3.553], [0.959, 6.191, 3.706], [7.428, 7.49, 3.714], [8.138, 0.096, 3.828], [2.231, 7.385, 3.867], [4.791, 5.75, 3.882], [10.335, 8.554, 4.019], [1.193, 3.546, 4.276], [10.277, 6.88, 4.401], [3.258, 10.443, 4.433], [10.619, 2.415, 4.501], [6.178, 6.616, 4.522], [6.696, 0.455, 4.708], [2.89, 3.427, 4.774], [9.291, 9.658, 4.783], [6.376, 2.136, 4.84], [7.897, 8.588, 4.904], [8.696, 4.95, 4.914], [9.094, 3.269, 4.985], [3.942, 4.813, 5.137], [2.371, 7.853, 5.543], [3.997, 7.335, 2.398], [3.483, 2.948, 2.589], [6.258, 10.457, 2.727], [11.187, 8.916, 3.608], [8.732, 0.884, 3.606], [2.967, 10.382, 3.474], [10.494, 4.26, 2.169], [2.188, 4.547, 2.0], [5.754, 2.33, 2.18], [6.981, 8.052, 2.418], [1.956, 8.568, 3.009], [5.228, 4.858, 2.786], [10.335, 1.802, 3.178], [0.393, 1.178, 5.469], [2.058, 0.783, 5.517], [3.308, 9.302, 5.754], [9.861, 5.933, 5.773], [7.571, 2.955, 5.802], [7.298, 4.692, 5.953], [6.714, 8.959, 6.163], [4.943, 8.92, 6.273], [2.966, 2.182, 5.971], [6.491, 6.21, 6.225], [9.866, 10.222, 6.466], [7.204, 10.625, 6.308], [2.365, 10.418, 6.742], [4.04, 5.031, 6.846], [10.828, 0.115, 6.829], [1.999, 7.006, 7.2], [7.185, 7.583, 7.146], [0.83, 9.197, 9.278], [3.684, 2.247, 7.541], [4.712, 7.979, 7.747], [4.717, 3.601, 7.489], [3.032, 7.97, 8.184], [10.575, 7.83, 9.23], [4.744, 10.676, 9.248], [7.829, 7.129, 8.701], [5.333, 9.079, 8.962], [2.523, 9.053, 9.467], [2.443, -0.142, 9.491], [13.817, 8.322, 10.905], [8.931, 8.308, 9.301], [13.665, 8.735, 11.815], [6.645, 6.738, 9.882], [4.533, 0.864, 7.979], [2.458, 5.292, 7.468], [5.071, 6.307, 7.227], [13.927, 7.317, 10.959], [5.449, 11.218, 10.589], [6.89, 6.818, 10.86], [6.686, -1.518, 11.066], [5.638, 8.611, 9.814], [5.847, 11.399, 7.321], [5.976, 5.993, 9.726], [3.592, 4.792, 9.836], [5.277, 3.727, 8.326], [8.562, 11.102, 7.27], [10.106, 5.582, 7.408], [8.189, 1.983, 7.135], [10.505, 3.891, 7.6], [9.587, 2.503, 8.126], [7.925, -1.105, 10.134], [2.289, 4.312, 8.972], [7.585, 0.037, 8.931], [1.432, 1.282, 9.292], [10.721, 1.154, 8.233], [8.77, 5.734, 8.443], [8.51, 4.891, 8.964], [11.138, 6.905, 7.893], [8.892, 3.006, 9.622], [2.445, 2.599, 8.708], [6.985, 0.808, 9.221], [0.836, 1.597, 10.889], [9.043, -0.451, 11.226], [1.086, 4.607, 10.148], [9.621, 0.37, 11.063], [9.536, 3.226, 10.375], [0.154, 4.872, 9.859], [9.173, -0.829, 12.155], [11.236, 3.603, 6.949], [8.167, 2.406, 10.0], [11.174, 9.874, 9.94], [1.469, 1.218, 11.589], [0.743, 2.597, 11.077], [1.371, 5.269, 10.862], [10.768, 7.015, 10.62]], "held_atoms": [0, 1, 2, 3, 4, 5, 6, 7, 8, 9, 10, 11, 12, 13, 14, 15, 16, 17, 18, 19, 20, 21, 22, 23, 24, 25, 26, 27, 28, 29, 30, 31, 32, 33, 34, 35, 36, 37, 38], "kicked_atoms": [88], "direction_of_the_kick": [0, 0, 1], "moves_of_over_0.2_Å_by_the_end_of_the_trial_at_19.0_eV": {"N 67": [0.0, 0.25, 0.11], "N 68": [-0.13, 0.37, -0.17], "H 69": [0.48, 0.5, -0.11], "N 71": [0.05, 0.11, 0.17], "H 74": [0.38, 0.38, 0.11], "F 77": [-0.24, -0.54, 4.66], "H 78": [0.15, 0.07, -0.17], "H 80": [-0.21, 0.33, -0.1], "H 82": [-0.01, 0.23, 0.04], "Si 83": [0.02, -0.19, 0.11], "Si 88": [-0.44, -2.34, 4.15], "N 90": [0.18, -0.87, 0.07], "N 96": [-0.08, -0.21, 0.06], "H 98": [0.61, -1.16, 0.7], "N 100": [1.48, 1.11, 4.73], "H 102": [1.49, -0.19, 4.2], "H 103": [-0.21, -0.55, 0.17], "H 105": [0.47, 1.47, 3.21], "H 107": [-0.28, 0.02, -0.16], "H 108": [-0.1, 0.22, -0.17], "H 109": [-0.07, 0.24, -0.01], "H 110": [-0.23, 0.06, -0.09], "H 111": [-0.03, 0.22, -0.02], "F 112": [-0.19, 0.07, 0.04]}}, "run_times": ["r²SCAN relaxation in VASP (113 atoms): 365 s on 32 vCPUs (Intel Xeon).", "single point in VASP (r²SCAN), 6 runs (108 to 113 atoms): 48 to 519 s each on 32 vCPUs (AMD EPYC, Intel Xeon).", "single points of a free atom or molecule in VASP, in several spin states (r²SCAN), 3 runs (1 to 5 atoms): 33 to 267 s each on 16 vCPUs (AMD EPYC, Intel Xeon).", "a leg of a r²SCAN trajectory in VASP, 9 runs (113 atoms): 198 to 4,692 s each on 32 vCPUs (AMD EPYC, Intel Xeon).", "single points in VASP (r²SCAN, r²SCAN+rVV10, PBEsol, RPBE), 2 runs (112 to 113 atoms): 99 to 240 s each on 32 vCPUs (AMD EPYC, Intel Xeon).", "single points of a free atom or molecule in VASP, in several spin states (r²SCAN, r²SCAN+rVV10, PBEsol, RPBE) (1 atoms): 51 s on 16 vCPUs (AMD EPYC).", "r²SCAN single point in VASP, with Bader's charges by critic2 (113 atoms): 70 s on 32 vCPUs (AMD EPYC).", "single points in VASP (r²SCAN, HSE06), 2 runs (112 to 113 atoms): 223 to 855 s each on 32 vCPUs (AMD EPYC, Intel Xeon).", "single points of a free atom or molecule in VASP, in several spin states (r²SCAN, HSE06) (1 atoms): 46 s on 16 vCPUs (AMD EPYC)."]}